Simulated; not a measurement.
{"formula": "Cu2GaBS4", "space_group": "I-4", "property": "point defect", "of": {"defect": "Be on B's site"}, "method": {"name": "r²SCAN supercell at one k-point, searched from several starting structures in PBEsol, corrected for its size, and set against HSE06's band edges", "program": "VASP 6.6.1, with our DFT code for the band edges and the permittivity, and pydefect 0.10.1 for the correction", "known_error": "Twenty-four acceptors' levels were 0.26 eV from measured ones on average, and mostly too deep; formation energies were 0.5 eV off for Schottky and Frenkel pairs, nearly all in halides, and a like calculation of neutral oxygen vacancies was 0.8 eV off."}, "notes": ["Charges from +1 to −1 were calculated, in a supercell of 48 atoms whose images lie 9.5 Å apart. There, at one mean-value k-point, away from Γ, VASP relaxed eight defect structures with PBEsol, and then, with r²SCAN, the best at each charge that the defect held. A relaxation stops, often at its first step in the second functional, once it is predicted to gain under 4 meV more in the first or 8 meV in the second, and that gain is counted. One that runs out of steps may have up to 50 meV left. The size correction (after Kumagai and Oba) uses a static permittivity of 9.4 to 9.7 by axis.", "The remaining notes are on the crystal's structure and ground state.", "r²SCAN puts Cu's and Ag's filled d levels too high, so such a compound's gap is typically 0.6 to 1.1 eV too narrow, and can close."], "caution": "Some of these results are doubtful; see the notes after them.", "structure": {"cell": {"a": 5.138, "c": 9.851}, "sites": [["Cu", "2a", 0, 0, 0], ["Cu", "2c", 0, 0.5, 0.25], ["Ga", "2b", 0, 0, 0.5], ["B", "2d", 0, 0.5, 0.75], ["S", "8g", 0.2185, 0.2778, 0.8627]], "relaxed_in": "r²SCAN", "starting_structure": "a calculated one from the Open Quantum Materials Database"}, "values": {"host_band_gap_eV": 3.08, "stable_charges": [0, -1], "transition_levels": [{"charges": "0/-1", "above_valence_band_eV": 0.09, "below_conduction_band_eV": 2.99, "kind": "probably a shallow acceptor"}], "formation_energy_with_fermi_level_at_valence_band_top_eV": {"0": 1.01, "-1": 1.1}, "formation_energy_with_fermi_level_in_mid_gap_eV": -0.44, "growth_for_these_energies": {"favours_the_defect": "most", "chemical_potentials_from_elements_at_0_K_eV": {"Be": -2.08, "B": -0.71}, "in_equilibrium_with": ["the phases into which the crystal would decompose, in its place", "solid CuBS₂ from the Materials Project", "solid BeS from the Materials Project", "solid Cu₃BS₄ from Alexandria"]}, "unpaired_electrons": {"0": 1, "-1": 0}}, "ground_state": {"method": "r²SCAN", "program": "our DFT code", "energy_above_hull_meV_per_atom": 9, "magnetic_order": "none"}, "notes_on_the_results": {"notes": ["Aligned by the mean electrostatic potential, HSE06's valence-band top lies 0.71 eV below r²SCAN's, and its conduction-band bottom 0.16 eV above r²SCAN's, whose gap is 2.20 eV with the supercell's settings. Unless it is said below, a deep level stays put while those edges move, so its depth changes by that edge's shift.", "At a charge of 0 the hole has a wide orbital made of the band's own states, so that hole's energy is counted from the valence-band top, and moves with it from r²SCAN to HSE06.", "At a charge of −1, it has 4 S at 2.08 Å, where B had 4 S at 1.95 Å. At a charge of 0, with one unpaired electron and 51% of the atoms' spin on seven Cu, it has 4 S at 2.08 Å, where B had 4 S at 1.95 Å.", "These energies put the crystal 9 meV per atom above its competing phases of other formulas, which is within the functional's error, so it is taken as level with them, which narrows the chemical potentials' range or fixes them.", "With the Fermi level at the valence-band top, the formation energy is 1.34 eV at a charge of +1. By these runs that charge is never stable, and in a larger cell the defect may not keep it.", "With the Fermi level less than 1.98 eV below the conduction-band bottom its energy is below zero, so it would form until it had pushed the Fermi level back.", "The level (0/−1) is probably shallow, since nearly all of its depth is the correction for the cell's size. Only the nearest neighbours are listed, so longer bonds may be left out. HSE06 often makes so wide a gap too narrow, by a few tenths of an eV or, in the widest, by over 2 eV, so levels may lie further from one edge or both than is given, and one just inside the true gap may be missed. The edges' error also passes into the formation energies of charged states, and of those with a shallow or localised carrier."]}, "run_times": {"this_property": ["Our DFT code, r²SCAN single point (8 atoms, 75 k-points): 9 s on 4 vCPUs (AMD EPYC).", "Our DFT code, HSE06 single point with band energies (8 atoms, 75 k-points, bands at 5 k-points): 46 s on 16 vCPUs (AMD EPYC).", "Our DFT code, r²SCAN single point with band energies (8 atoms, 128 k-points, bands at 4 k-points): 9 s on 4 vCPUs (AMD EPYC).", "Our DFT code, r²SCAN DFPT Γ-point phonons, permittivity and Born charges with their ground state (8 atoms, 128 k-points, further k-points of its own for the field's response): 21 s on 16 vCPUs (AMD EPYC).", "pydefect, finite-size charge corrections, 8 runs: 2 to 3 s each on 4 vCPUs (AMD EPYC), summing to 20 s.", "Its runs, timed or not, include those on the perfect crystal, and any on an element, but not those behind its hull of competing phases."]}}